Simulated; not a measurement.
{"fragment": "CH3C(CH)OH", "formula": "C3H5O", "face": "Ru(10-11)", "about": "Part of a network of reactions for the thermal atomic layer deposition of Ru on itself. The slab was cut from the crystal at rev-vdW-DF2's lattice (a = 2.711, c = 4.276 Å), and is 6.5 Å thick, with its lowest 50% of atoms held. In rev-vdW-DF2 its surface energy is 10% above that of the lowest face that was tried, (0001). In rev-vdW-DF2's tests of this slab with Cl, CO and an adatom, a finer k-mesh than the energies' moved an energy of adsorption by up to 0.02 eV (1.0%), a wider cell (where the site was the same) by 0.008 eV (0.4%), and more held layers by 0.09 eV (4.8%), where the percentages are of those energies' mean size.", "method": "Plane-wave PAW DFT. rev-vdW-DF2 made the structures and vibrations, from starts that learned potentials proposed, and r²SCAN+rVV10, optB88-vdW and RPBE are single points on those structures. optB88-vdW is close kin to rev-vdW-DF2, so their agreement shows little, and RPBE has no dispersion, so it binds large fragments too weakly. A star marks what is adsorbed. Each fragment is alone in its cell on a clean face, where a film that grows is crowded and rough. Energies are electronic, with no zero-point energy unless they say so. The slab is Ru56, with its lowest 28 atoms held, in a cell of 0.93 nm² by 25 Å, with a dipole correction. Its k-mesh is 2×2 shifted for structures and 3×3 for energies, which are extrapolated from a Gaussian smearing of 0.2 eV. Each energy had a search for lower electronic states. rev-vdW-DF2's also tested for a magnet, and the other methods have spin only where it found one. Free molecules and solids were relaxed in rev-vdW-DF2 too, in cells and meshes of their own, and each method has one cutoff for them and the slab. Atoms count as bonded within 1.22 times the sum of their covalent radii plus 0.1 Å, and hollows of different stacking aren't told apart. Wavenumbers are with the slab held still, so by the reduced mass the stretch of a bond to one of its atoms is too low, by up to about half where that atom is much the lighter.", "search": "The learned potential PET-MAD relaxed 112 starts, which were made by docking it at random sites. It then tried 64 changes to the lowest. Another learned potential relaxed 144 more starts. DFT relaxed 5 of the proposed structures.", "known_errors": ["Against 9 binding energies of H, O and small molecules on Ru, Rh and Ir, derived from measurements, the mean absolute error was 0.33 eV (29% of the mean size) in rev-vdW-DF2, 0.49 (43%) in r²SCAN+rVV10, 0.33 (29%) in optB88-vdW and 0.29 (25%) in RPBE. In rev-vdW-DF2, all of them were too strong. RPBE's error is mostly that of NH₃ and two alkanes, which it binds too weakly or not at all. In rev-vdW-DF2, 7 differences between them of over 0.2 eV (0.61 on average) were 25% off, and 100% had the right sign. So rev-vdW-DF2 missed our pass mark (0.2 eV and 25%, with differences under 50% off and 85% right in sign). Trends between faces are barely tested. No measured case had a halogen, a precursor or a large ligand, or was on Mo or a compound.", "A random 75 early fragments were searched again, about three times as hard and from another seed. In rev-vdW-DF2 that found a state over 0.1 eV lower (3% of a mean formation energy) in 6 of them, by at most 0.8 eV. The larger ones among them had had about 50 to 65 starts on PET-MAD, where later ones have 112."], "formation_energy_eV": {"reaction": "3 CH4(g) + H2O(g) → CH3C(CH)OH* + 4.5 H2(g)", "rev-vdW-DF2": 1.83, "r²SCAN+rVV10": 1.95, "optB88-vdW": 1.91, "RPBE": 3.37, "range": "1.54 eV, 68% of their mean size (0.12 eV without RPBE)", "signs": "agree"}, "in_rev-vdW-DF2": {"bonded": "C to 3 Ru; C to 1 Ru; O to 1 Ru", "bonds_to_the_slab_Å": {"C1–Ru(s)": [2.05, 2.16, 2.29], "C3–Ru(s)": [2.13], "O8–Ru(s)": [2.23]}, "own_bonds_Å": {"C1–H2": 1.13, "C1–C3": 1.44, "C3–C4": 1.5, "C4–H5": 1.1, "C4–H6": 1.1, "C4–H7": 1.1, "C3–O8": 1.46, "O8–H9": 0.99}, "bader_charge_e": -0.48, "bader_charges_e": {"C1": -0.42, "H2": 0.03, "C3": 0.28, "C4": 0.04, "H5": 0.01, "H6": 0.03, "H7": 0.03, "O8": -1.03, "H9": 0.55}, "work_function_eV": {"clean": 5.2, "with_it": 4.53}, "d_band_centre_of_the_bonded_atoms_when_clean_eV": -1.38, "largest_move_of_a_slab_atom_Å": 0.1, "wavenumbers_cm-1": "110 120 151 210 253 286 370 455 473 534 564 666 745 931 979 1005 1118 1159 1288 1353 1418 1425 2643 2920 2995 3034 3345", "poses_and_their_eV_above_it_on_the_structures_mesh": [["C to 3 Ru; C to 1 Ru; O to 1 Ru", 0.0], ["C to 3 Ru; C to 1 Ru; O to 1 Ru", 0.1], ["C to 2 Ru; C to 1 Ru; O to 1 Ru", 0.12], ["C to 3 Ru; C to 1 Ru; O to 1 Ru", 0.15], ["C to 2 Ru; C to 1 Ru", 0.39]], "structure_Å": "C1 0.00 0.00 1.41; H2 0.45 0.85 2.00; C3 0.14 -1.31 2.00; C4 0.94 -1.61 3.23; H5 0.37 -1.34 4.13; H6 1.89 -1.05 3.21; H7 1.17 -2.69 3.28; O8 -1.05 -2.15 1.95; H9 -1.84 -1.54 1.96; Ru(s) -1.16 0.11 -0.28; Ru(s) 1.07 1.49 0.03; Ru(s) 1.08 -1.32 0.08; Ru(s) -1.18 -2.66 -0.22"}, "run_times": ["a search for a fragment's poses with the learned potential PET-MAD (65 atoms): 303 s on 16 vCPUs (AMD EPYC).", "relaxations with a learned potential, and not DFT (65 atoms): 21 s on one shared H100.", "rev-vdW-DF2 relaxation of a slab, 6 runs (56 to 65 atoms): 27 to 265 s each on 16 vCPUs (AMD EPYC, Intel Xeon).", "rev-vdW-DF2 single point on a slab, with a search for lower electronic states, 3 runs (56 to 65 atoms): 19 to 386 s each on 16 vCPUs (AMD EPYC).", "r²SCAN+rVV10 single point on a slab, with a search for lower electronic states, 2 runs (56 to 65 atoms): 107 to 194 s each on 16 vCPUs (AMD EPYC, Intel Xeon).", "optB88-vdW single point on a slab, with a search for lower electronic states, 2 runs (56 to 65 atoms): 41 to 68 s each on 16 vCPUs (Intel Xeon).", "RPBE single point on a slab, with a search for lower electronic states, 2 runs (56 to 65 atoms): 29 to 82 s each on 16 vCPUs (AMD EPYC, Intel Xeon).", "rev-vdW-DF2 force constants of an adsorbate by finite differences in the DFT code, 2 runs (65 atoms): 773 to 1,154 s each on 16 vCPUs (Intel Xeon)."]}